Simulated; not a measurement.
{"formula": "Cs2AgSbCl6", "space_group": "Fm-3m", "property": "an insulator's gap by self-consistent GW, the same whatever the starting functional", "method": {"name": "QSGW, starting from the crystal as relaxed in r²SCAN+rVV10", "program": "VASP 6.6.1; our DFT code", "as_run": ["QSGW, by VASP on top of our DFT code's G₀W₀, on the structure that r²SCAN+rVV10 relaxed in our DFT code, without spin–orbit coupling or phonons. Starting from HSE06, the levels and orbitals are iterated in both G and the screening."], "by_quantity": ["band gap, least direct gap: QSGW"], "in_general": "Quasiparticle self-consistent GW iterates the levels and orbitals until they reproduce themselves, so it doesn't depend on the starting functional. Its screening lacks the attraction between electrons and holes and is too weak, so its gaps were 0.55 eV wider than measured ones on average over 154 crystals (Großmann and colleagues, 2025). Spin–orbit coupling and phonons, which both narrow gaps, are left out. Our DFT code calculates the first step and VASP the further cycles. Our own scripts extrapolate the first step in plane waves and k-points, add the cycles' change, corrected for their coarse mesh, and interpolate onto denser bands."}, "notes": ["QSGW, by VASP on top of our DFT code's G₀W₀, on the structure that r²SCAN+rVV10 relaxed in our DFT code, without spin–orbit coupling or phonons. Starting from HSE06, the levels and orbitals are iterated in both G and the screening."], "values": {"band_gap_by_QSGW_in_eV": 3.54, "least_direct_gap_by_QSGW_in_eV": 4.7}, "structure": {"cell": {"a": 10.616}, "sites": [["Cs", "8c", 0.25, 0.25, 0.25], ["Ag", "4a", 0, 0, 0], ["Sb", "4b", 0.5, 0.5, 0.5], ["Cl", "24e", 0.2512, 0, 0]], "relaxed_in": "r²SCAN+rVV10", "starting_structure": "a measured one from the Crystallography Open Database"}, "notes_on_the_results": {"notes": ["Band gap by QSGW: 3.54 eV, indirect, from X to L. The least direct gap is 4.70 eV, at a point near k = (0.78, 0.44, 0.22). Here k is in the reciprocal axes of the conventional cell.", "Between the two edge states HSE06 gives a gap of 2.15 eV, one step of GW from it gives 2.97 and QSGW gives 3.54.", "Spin–orbit coupling narrows r²SCAN's gap by 0.04 eV, which isn't included."], "on_the_method": {"caveats": ["The numerical error is about ±0.25 eV, its largest part from the first step's extrapolations."], "uncertainty_of_the_calculation": {"band gap": "0.25 eV"}}}, "run_times": {"this_calculation": ["Our DFT code, G₀W₀@HSE06 quasiparticle energies with their ground state, 2 runs (10 atoms, 726 bands, 100 eV screening cutoff): 57 s (2×2×2 k-mesh) and 65 s (16 k-points) on 4 vCPUs (Intel Xeon).", "Our DFT code, G₀W₀@r²SCAN quasiparticle energies with their ground state, 3 runs (10 atoms, 1 k-point): from 12 s (726 bands, 100 eV screening cutoff) to 47 s (1,489 bands, 165 eV screening cutoff) on 4 vCPUs (Intel Xeon), summing to 88 s.", "Our DFT code, G₀W₀@r²SCAN quasiparticle energies with their ground state (10 atoms, 1 k-point, 2,897 bands, 260 eV screening cutoff): 20 s on 16 vCPUs (AMD EPYC).", "Our DFT code, r²SCAN+rVV10 single point with band energies (10 atoms, 3×3×3 k-mesh, bands at 1 k-point): 6 s on 4 vCPUs (Intel Xeon).", "Our DFT code, r²SCAN single point, 2 runs (10 atoms): 5 s (3×3×3 k-mesh) and 6 s (5×5×5 k-mesh) on 4 vCPUs (AMD EPYC).", "Our DFT code, r²SCAN single point with band energies, 3 runs (10 atoms, 3×3×3 k-mesh): from 6 s (bands at 1 k-point) to 8 s (bands at 14 k-points) on 4 vCPUs, summing to 22 s.", "Our DFT code, r²SCAN+SOC single point with band energies (10 atoms, 3×3×3 k-mesh, with a search for the band edges over many further k-points): 11 s on 16 vCPUs (Intel Xeon)."]}}